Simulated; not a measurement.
{"formula": "CsF", "space_group": "Fm-3m", "property": "an insulator's band gap by Slater's half-occupation idea, a semilocal stand-in for GW", "method": {"name": "the DFT-1/2 method, starting from the crystal as relaxed in r²SCAN", "program": "VASP 6.6.1; Quantum ESPRESSO 7.5 for the free atoms' tabulated potentials", "run_in": "PBEsol-1/2", "in_general": "Ferreira, Marques and Teles's method (2008) adds to PBEsol the change in an atom's potential on losing half an electron, cut off to give the widest gap. It is self-consistent, without spin–orbit coupling. Against Tran and Blaha's measured gaps (2017), ours average 0.3 eV too wide for 32 semiconductors (at worst 1.0), and too narrow for five wide-gap oxides (0.5), seven wide-gap halides (1.0), and copper(I) oxide and halides (0.9). Quantum ESPRESSO's atomic code gives that change in the potential, and VASP the levels. Our own scripts trim the change, add it to the PAW data, choose the shells and radii, and find the band edges.", "caveats": ["Its base functional and its rule for d shells were kept here partly because the alternatives overshot measured gaps further, and this crystal may have been among those compared."]}, "structure": {"cell": {"a": 6.012}, "sites": [["Cs", "4a", 0, 0, 0], ["F", "4b", 0.5, 0.5, 0.5]], "relaxed_in": "r²SCAN", "starting_structure": "a measured one from the Crystallography Open Database"}, "values": {"band_gap_in_PBEsol-1/2_in_eV": 9.06, "excess_of_the_least_direct_gap_over_the_band_gap_in_PBEsol-1/2_in_eV": 0.35}, "notes_on_the_results": {"notes": ["Band gap in PBEsol-1/2, by VASP, on the structure that r²SCAN gave: 9.06 eV, indirect, from X to Γ. The least direct gap is 9.41 eV, at Γ.", "In plain PBEsol, the valence top's projection on the atoms' orbitals is 86% F p and 14% Cs p. Cs 5p came to hold a quarter of it once another shell had been corrected. Half an electron was taken from each of F 2p and Cs 5p.", "The radii were scanned on a coarser k-mesh, where plain PBEsol gives a gap of 5.29 eV. With F 2p's potential cut off at 1.42, 1.66 and 1.94 Å, the gap is 8.88, 9.05 and 8.82 eV, against 5.59 without it, so 1.64 Å was taken, at the peak of a curve through those. With Cs 5p's potential cut off at 1.36, 1.59 and 1.86 Å, the gap is 8.93, 9.05 and 8.93 eV, against 8.48 without it, so 1.59 Å was taken.", "With the correction, the projection is 82% F p and 18% Cs p at the valence top, and 93% Cs s at the conduction bottom. Only 58% of the bottom projects on the atoms' orbitals, so much of it lies outside their spheres, which those shares don't show.", "Band gap in r²SCAN itself, by our DFT code in the ground state: 6.14 eV, indirect, from X to Γ."]}, "run_times": {"this_calculation": ["VASP, PBEsol-1/2 ground state and band-edge search, with the coarser runs that choose the correction (2 atoms, 6×6×6 k-mesh): 90 s on 16 vCPUs (AMD EPYC)."]}}